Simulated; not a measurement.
{"formula": "Ca2GeB2O7", "space_group": "P-42_1m", "property": "Seebeck coefficient against doping and temperature", "of": {"carriers": "electrons"}, "method": {"name": "Boltzmann equation at a constant relaxation time, on HSE06's bands with spin–orbit coupling, as our own script fitted them to its levels and r²SCAN's", "program": "The DFT code and BoltzTraP2 26.3.1", "known_error": "In our only tests with gaps over 1 eV in r²SCAN, on three oxides and TiCoSb, whose gaps reach 2.2 eV, it fell short of all 14 measured coefficients, typically by a third."}, "notes": ["BoltzTraP2 interpolated the bands from 72 k-points that symmetry leaves distinct, and misses further points near the edges by about 2 meV.", "Each mass is that of one parabolic band with as many electrons and the same conductivity or Seebeck coefficient.", "The values without an axis are for grains of all orientations side by side.", "While one sign of carrier conducts, the coefficient depends on how the relaxation time changes with energy, and not on its length. The second set of values has scattering in proportion to the density of states, which in doped crystals missed measurements by more, nearly always falling short, and sometimes had the wrong sign.", "The highest power factor is sought among the dopings of 10¹⁷ to 10²¹ per cm³ that give the coefficient the carriers' own sign, and leave the Fermi level within 0.5 eV of the gap.", "Doping only moves the Fermi level in the static crystal's bands, which is crude at 10²¹ per cm³. Phonon drag and polarons are left out, and whether the crystal can be so doped or so heated isn't calculated.", "The remaining notes are on the crystal's structure and ground state.", "The gap in r²SCAN is typically 20 to 30% too narrow, by our tests."], "caution": "Some of these results are doubtful; see the notes after them.", "structure": {"cell": {"a": 7.247, "c": 4.814}, "sites": [["Ca", "4e", 0.1595, 0.6595, 0.4907], ["Ge", "2a", 0, 0, 0], ["B", "4e", 0.3687, 0.8687, 0.0459], ["O", "2c", 0, 0.5, 0.838], ["O", "4e", 0.355, 0.855, 0.76], ["O", "8f", 0.0792, 0.1851, 0.7978]], "relaxed_in": "r²SCAN", "starting_structure": "a guess, made by putting other elements into another crystal's structure, and relaxing or resizing it with learned potentials"}, "values": {"net_doping_per_cm3": [1e+18, 1e+19, 1e+20, 1e+21], "seebeck_coefficient_microvolt_per_K": {"300 K": [-423, -231, -80, null], "600 K": [-515, -319, -141, -44], "900 K": [-570, -373, -187, -65]}, "seebeck_coefficient_with_scattering_by_density_of_states_microvolt_per_K": {"300 K": [-371, -184, -50, null], "600 K": [-462, -267, -97, -7], "900 K": [-513, -317, -134, -15]}, "seebeck_coefficient_by_axis_microvolt_per_K": {"a": {"300 K": [-423, -232, -80, null], "600 K": [-516, -320, -143, -48], "900 K": [-573, -376, -190, -71]}, "c": {"300 K": [-421, -229, -77, null], "600 K": [-510, -314, -135, -23], "900 K": [-561, -364, -176, -33]}}, "conductivity_over_relaxation_time_1e18_per_ohm_m_s": {"300 K": [0.049, 0.49, 4.6, null], "600 K": [0.047, 0.46, 4.5, 33], "900 K": [0.044, 0.44, 4.2, 32]}, "conductivity_over_relaxation_time_by_axis_1e18_per_ohm_m_s": {"a": {"300 K": [0.058, 0.58, 5.5, null], "600 K": [0.056, 0.55, 5.3, 42], "900 K": [0.053, 0.53, 5.1, 41]}, "c": {"300 K": [0.031, 0.31, 2.8, null], "600 K": [0.029, 0.29, 2.7, 15], "900 K": [0.026, 0.26, 2.5, 14]}}, "fermi_level_above_the_conduction_band_bottom_eV": {"300 K": [-0.06, 0.0, 0.13, null], "600 K": [-0.18, -0.06, 0.11, 0.5], "900 K": [-0.32, -0.14, 0.07, 0.48]}, "conductivity_mass_in_electron_masses": {"300 K": [0.57, 0.58, 0.61, null], "600 K": [0.6, 0.61, 0.63, 0.86], "900 K": [0.64, 0.64, 0.66, 0.87]}, "seebeck_mass_in_electron_masses": {"300 K": [0.58, 0.58, 0.6, null], "600 K": [0.59, 0.59, 0.6, 0.75], "900 K": [0.61, 0.61, 0.62, 0.75]}, "highest_power_factor_over_relaxation_time_1e10_W_per_m_K2_s": {"300 K": 3.2, "600 K": 8.9, "900 K": 16}, "doping_at_that_power_factor_per_cm3": {"300 K": 4e+19, "600 K": 1e+20, "900 K": 2e+20}, "seebeck_coefficient_at_that_power_factor_microvolt_per_K": {"300 K": -131, "600 K": -136, "900 K": -137}, "gap_of_these_bands_eV": 6.45}, "ground_state": {"method": "r²SCAN", "program": "dft", "energy_above_hull_meV_per_atom": 0, "magnetic_order": "none"}, "notes_on_the_results": {"notes": ["The bands are r²SCAN's, corrected by a fit to HSE06's own levels at 37 k-points. Near the edges the fit misses a point that is left out of it by about 3 meV, on average.", "The bands have a gap of 6.45 eV, against a gap of 5.28 eV in r²SCAN with spin–orbit coupling.", "Within 0.3 eV of their bottom, the conduction bands have minima at Γ (one valley).", "A null Seebeck coefficient at one doping is where the Fermi level would lie over 0.5 eV beyond the gap, which wasn't calculated."]}, "run_times": {"this_property": ["r²SCAN+SOC single point with band energies, 4 runs (24 atoms, 48 k-points): from 17 s (bands at 7 k-points) to 65 s (bands at 66 k-points) on 16 vCPUs (AMD EPYC), summing to 2.4 min.", "Gaussian-process model of a hybrid's correction to the bands, 3 runs: 1 to 2 s each on 4 vCPUs (AMD EPYC), summing to 4 s.", "HSE06+SOC single point with band energies, 3 runs (24 atoms, 16 k-points, light settings): from 2.3 min (bands at 12 k-points) to 3.2 min (bands at 9 k-points) on 16 vCPUs (AMD EPYC), summing to 8.6 min.", "BoltzTraP2, band interpolation and Boltzmann transport (24 atoms, 26 bands, 72 irreducible k-points): 7 s on 4 vCPUs (AMD EPYC).", "BoltzTraP2, band interpolation and search for valleys (24 atoms, 26 bands, 72 irreducible k-points): 3 s on 4 vCPUs (AMD EPYC).", "Together these used 2.9 vCPU-hours."]}}